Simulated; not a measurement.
{"formula": "Na3PaSn2Se6", "space_group": "C2/m", "property": "Bader charges", "method": {"name": "r²SCAN+rVV10, with Bader's analysis of the density", "program": "our DFT code", "known_error": "In our tests on over 100 crystals, our DFT code's and VASP's mean charges of an element differed by 0.01 e in the median, and by about 0.3 e at most, in perchlorates, where our DFT code's match a calculation with all the electrons."}, "notes": ["A Bader charge is not an oxidation state: in a salt it's usually smaller, and in an alloy it also counts how the atoms share the space.", "Our own script averages the atoms' charges, and gives any maximum of the density on a bond between two like atoms of a non-metal or metalloid to those atoms.", "The values leave out spin–orbit coupling.", "The remaining notes are on the crystal's structure and ground state.", "Few compounds of Pa have been made, so a missing competing phase is likelier than usual.", "With spin–orbit coupling a gap in r²SCAN+rVV10 is usually too narrow, so it needn't be nearer the real one than the gap without."], "caution": "The crystal's structure or ground state is in some doubt; see the notes after the results.", "structure": {"cell": {"a": 7.366, "b": 12.768, "c": 7.133, "beta": 110.26}, "sites": [["Na", "2a", 0, 0, 0], ["Na", "4g", 0, 0.3258, 0], ["Pa", "2d", 0, 0.5, 0.5], ["Sn", "4h", 0, 0.1651, 0.5], ["Se", "4i", 0.2648, 0, 0.7329], ["Se", "8j", 0.2352, 0.3432, 0.7347]], "relaxed_in": "r²SCAN+rVV10", "starting_structure": "a calculated one from the Alexandria database"}, "values": {"mean_charges_e": {"Na": 0.86, "Pa": 2.14, "Sn": 0.98, "Se": -1.11}, "mean_basin_volumes_Å3": {"Na": 9.8, "Pa": 20.2, "Sn": 23.3, "Se": 36.4}}, "ground_state": {"method": "r²SCAN+rVV10", "program": "our DFT code", "energy_above_hull_meV_per_atom": 2, "magnetic_order": "none"}, "notes_on_the_results": {"notes": ["The remaining notes are on the crystal's structure and ground state.", "At its size, the gap in r²SCAN+rVV10 is typically 20 to 40% too narrow, by our tests, and can be under half the real one."]}, "run_times": {"this_property": ["Our DFT code, r²SCAN+rVV10 single point with Bader charges (12 atoms, 135 k-points): 11 s on 16 vCPUs (AMD EPYC)."]}}